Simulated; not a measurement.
{"property": "core-level binding energies and their shifts (XPS)", "surface": "bare Cu(111)", "species": "What this step leaves on the surface.", "step": "Dissociative adsorption, on bare Cu(111): MoOCl₄ dissociates at its bond to Cl", "equation": "MoOCl₄ → MoOCl₃* + Cl*", "notation": "A star marks what is bound to the surface.", "molecules": ["MoOCl₄, tetrachlorooxomolybdenum"], "structure_from": "r²SCAN+rVV10 in our DFT code relaxed it, after a search with a learned potential. In that functional the step's energy is -3.34 eV, where a negative one is downhill. That doesn't show that the step occurs, and the product may have lower forms.", "series": ["Core levels after a step on several surfaces: MoOCl₄ dissociates at its bond to Cl, changing the surface", "Core levels after a step on bare Cu(111): a precursor of Mo dissociates at its bond to Cl, changing the rest of the precursor"], "slab": "The slab was cut from the bulk crystal, with 4 atomic layers. The lowest 2 are held at the bulk's places. Here its cell has 64 Cu, Mo, O and 4 Cl in all, on 0.88 nm², which makes 1.14 of the added species per nm².", "definition": "A binding energy is the energy that takes one electron out of that atom's core shell, with the other electrons relaxed and the nuclei held, as in the main line of an X-ray photoelectron spectrum (XPS). It counts from the Fermi level. For a shift from a gas, the clean face's work function is added. A shift is this line less the other, so that a positive one is a higher binding energy. Its initial-state part is the change in the depth of the shell's Kohn–Sham level without a hole, and its final-state part is the rest, which is negative where the hole is better screened. Satellites, multiplets and vibrations are left out.", "method": "Plane-wave PAW DFT in VASP 6.6.1, in r²SCAN, RPBE and PBEsol, all on that one structure, with a cutoff of 450 eV, real-space projectors, Gaussian smearing of 0.15 eV, a shifted 4×4 mesh, and the Coulomb kernel cut off across the vacuum. The PAW files are Cu, Mo_sv, O and Cl_GW. Each energy is the difference of two self-consistent total energies, with and without the hole (ΔSCF). The hole is spherical and has no spin, and the rest of the core is frozen. The runs are spin-polarised, with a free moment. The electron goes to the Fermi level. Our own classical correction, for a charge and its mirror image with the calculated dipole, takes out the repulsion of the hole's periodic images. Where a run lost the species' moment, it was started again with a moment held at first and then freed, and the lower state is used, unless that start failed or strongly magnetised the slab. Charges are Bader's, from critic2, and count the hole's own. They're only a rough guide to a shift, since a hole makes its atom's basin swell, and the border between two atoms of one element moves easily. So a species' gain of Bader electrons overstates what the hole draws from the slab, most of all where its atom is bonded to the surface. A bond here is a distance within about 0.4 Å of the sum of two covalent radii.", "scale": "The calculation gives only differences, so each functional is made to match one measured line of each element, which no shift depends on: Mo 3d5/2 at 227.9 eV from the Fermi level in molybdenum (as given by the X-Ray Data Booklet); Cl 2p3/2 at 207.39 eV in HCl gas (as given by Beach, 1985); O 1s at 539.9 eV in H2O gas (as given by Ozaki et al., 2016); Cu 2p3/2 at 932.7 eV from the Fermi level in copper (as given by the X-Ray Data Booklet).", "known_errors": "Our lab check was on faces of metals, clean and with atoms or small molecules. r²SCAN missed 19 measured shifts of the substrate's own top atoms by 0.07 eV on average, or 20% of their mean size (RPBE by 0.06 eV and PBEsol by 0.06 eV), and by 0.1 at most, and had the right sign in 15 of the 15 of 0.2 eV or more. It missed 34 binding energies by 0.20 eV on average, or 0.05% (RPBE by 0.26 eV and PBEsol by 0.27 eV), and by 0.7 at most. In a change of those from one species or surface to another it missed by 0.29 eV, or 23% of the changes' mean size. That met our own marks. It had no case like this one, with such a species on this sort of substrate, so these values' errors may be larger. A transition metal's own line in a compound is less sure: r²SCAN missed 6 measured shifts of Ti, Cr, Fe and Co between gases by 0.45 eV on average, or 18% (HSE06 by 0.30 eV). The scale of Mo is set in a metallic crystal, and carries over to other materials less well. On such scales r²SCAN's binding energies of gases were off from measurements by -0.1 to +0.1 eV for Sn, -1.2 to -0.3 eV for Ti, -1.1 to -0.3 eV for Cr, +0.3 to +0.4 eV for Fe and +0.2 to +0.9 eV for Co (at most 0.3%), and no other element was tested. A distance between such a line and another element's has that error too, and shifts between like compounds should be surer. On the molecules by which we chose the PAW files, r²SCAN's shifts differed on average from those of all-electron PySCF, whose whole core relaxes, by 0.17 eV for Mo (3%; 4 molecules; 0.04 eV in the final-state part alone), 0.09 eV for Cl (3%; 7 molecules; 0.03 eV in the final-state part alone), 0.03 eV for O (2%; 8 molecules; 0.05 eV in the final-state part alone) and 0.09 eV for Cu (16%; 3 molecules; 0.10 eV in the final-state part alone). In tests on Al, Cu or Ru, a line moved by 0.02 eV on average and 0.07 at most with the holes twice as far apart, at the same coverage (6 holes, in PBEsol); by 0.01 eV on average and 0.02 at most with a finer k-mesh (6 holes, in PBEsol); by 0.04 eV on average and 0.14 at most with a cutoff of 600 eV and exact projectors (6 holes, in r²SCAN). At the top of a tall species the holes' distance moved one by 0.11 eV. No thicker slab of a metal was tested. No shift of a surface species from a free molecule was checked against measurements, and such a one also has the error of the face's vacuum level. The lines are for this coverage, and include the field of the species in the other cells. In three PBEsol tests outside metals, a quarter of the coverage moved a line by 0.14 to 0.37 eV, or 14 to 27% of the species' change to the vacuum level. A line also depends on its structure: bonds 0.02 Å shorter moved one molecule's Hf 4f by 0.22 eV.", "substrate": {"about": "Its own lines are of a hole in a supercell of 64 atoms of the bulk crystal, at the slab's calculated lattice. The scales' crystals have lattices of their own, so even a pure metal's line can differ a little from the one that sets its scale.", "binding_energy_eV": {"Cu 2p3/2": {"r²SCAN": 932.8, "RPBE": 932.81, "PBEsol": 932.81}}, "clean_face's_work_function_eV": {"r²SCAN": 4.85, "RPBE": 4.61, "PBEsol": 4.92}, "work_function_with_the_species_in_r²SCAN_eV": 5.27}, "lines": [{"line": "Mo 3d5/2", "atom": "Mo1", "which_is": "Mo in Cl3MoO, bonded to O and 3 Cl, and to 2 Cu of the surface", "atoms_like_it_with_itself": 1, "bond_lengths_ang": {"O": [1.66], "Cl": [2.42, 2.43, 2.5], "surface Cu": [2.46, 3.08]}, "height_over_the_clean_face's_outermost_heavy_atom_ang": 2.3, "doubt": "The atom has a moment, so its measured line is split by the hole's spin, and this is only about the mean of those parts.", "binding_energy_eV": {"r²SCAN": 228.94, "RPBE": 228.77, "PBEsol": 228.75}, "shifts": [{"from": "free MoOCl4's Mo bonded to O and 4 Cl", "eV": {"r²SCAN": -6.29, "RPBE": -6.18, "PBEsol": -5.86}, "initial-state_part_in_r²SCAN_eV": -2.87, "final-state_part_in_r²SCAN_eV": -3.42}], "in_r²SCAN": {"bader_charge_without_and_with_the_hole_e": [1.76, 1.34], "species'_gain_of_bader_electrons_with_the_hole": 1.17, "moment_without_and_with_the_hole_muB": [0.85, 0.0], "correction_for_the_hole's_images_already_included_eV": 0.0}}, {"line": "Cl 2p3/2", "atom": "Cl2", "which_is": "Cl, bonded to 3 Cu of the surface", "atoms_like_it_with_itself": 1, "bond_lengths_ang": {"surface Cu": [2.32, 2.33, 2.41]}, "height_over_the_clean_face's_outermost_heavy_atom_ang": 1.9, "binding_energy_eV": {"r²SCAN": 198.28, "RPBE": 198.34, "PBEsol": 198.36}, "shifts": [{"from": "free MoOCl4's Cl bonded to Mo", "eV": {"r²SCAN": -2.66, "RPBE": -2.73, "PBEsol": -2.53}, "initial-state_part_in_r²SCAN_eV": -0.29, "final-state_part_in_r²SCAN_eV": -2.37}], "in_r²SCAN": {"bader_charge_without_and_with_the_hole_e": [-0.52, -0.01], "species'_gain_of_bader_electrons_with_the_hole": 0.6, "correction_for_the_hole's_images_already_included_eV": -0.01}}, {"line": "O 1s", "atom": "O3", "which_is": "O in Cl3MoO, bonded to Mo", "atoms_like_it_with_itself": 1, "bond_lengths_ang": {"Mo": [1.66]}, "height_over_the_clean_face's_outermost_heavy_atom_ang": 3.2, "binding_energy_eV": {"r²SCAN": 529.89, "RPBE": 530.06, "PBEsol": 530.25}, "shifts": [{"from": "free MoOCl4's O bonded to Mo", "eV": {"r²SCAN": -4.38, "RPBE": -4.25, "PBEsol": -3.94}, "initial-state_part_in_r²SCAN_eV": -1.57, "final-state_part_in_r²SCAN_eV": -2.81}], "in_r²SCAN": {"bader_charge_without_and_with_the_hole_e": [-0.75, -0.59], "species'_gain_of_bader_electrons_with_the_hole": 1.0, "correction_for_the_hole's_images_already_included_eV": 0.0}}, {"line": "Cl 2p3/2", "atom": "Cl4", "which_is": "Cl in Cl3MoO, bonded to Mo, and to 2 Cu of the surface", "atoms_like_it_with_itself": 1, "bond_lengths_ang": {"Mo": [2.5], "surface Cu": [2.41, 2.58]}, "height_over_the_clean_face's_outermost_heavy_atom_ang": 2.2, "binding_energy_eV": {"r²SCAN": 198.58, "RPBE": 198.55, "PBEsol": 198.57}, "shifts": [{"from": "free MoOCl4's Cl bonded to Mo", "eV": {"r²SCAN": -2.36, "RPBE": -2.52, "PBEsol": -2.32}, "initial-state_part_in_r²SCAN_eV": -0.06, "final-state_part_in_r²SCAN_eV": -2.3}], "in_r²SCAN": {"bader_charge_without_and_with_the_hole_e": [-0.56, -0.04], "species'_gain_of_bader_electrons_with_the_hole": 0.71, "correction_for_the_hole's_images_already_included_eV": -0.01}}, {"line": "Cl 2p3/2", "atom": "Cl5", "which_is": "Cl in Cl3MoO, bonded to Mo, and to Cu of the surface", "atoms_like_it_with_itself": 2, "bond_lengths_ang": {"Mo": [2.43], "surface Cu": [2.43]}, "height_over_the_clean_face's_outermost_heavy_atom_ang": 2.5, "binding_energy_eV": {"r²SCAN": 198.35, "RPBE": 198.38, "PBEsol": 198.39}, "shifts": [{"from": "free MoOCl4's Cl bonded to Mo", "eV": {"r²SCAN": -2.59, "RPBE": -2.69, "PBEsol": -2.5}, "initial-state_part_in_r²SCAN_eV": -0.42, "final-state_part_in_r²SCAN_eV": -2.17}], "in_r²SCAN": {"bader_charge_without_and_with_the_hole_e": [-0.57, -0.02], "species'_gain_of_bader_electrons_with_the_hole": 0.66, "range_of_the_like_atoms'_initial-state_shifts_from_this_one_eV": [0.0, 0.1], "correction_for_the_hole's_images_already_included_eV": -0.02}}, {"line": "Cu 2p3/2", "atom": "Cu6", "which_is": "surface Cu bonded to 9 Cu, and to Cl and Mo of the species", "atoms_like_it_with_itself": 1, "bond_lengths_ang": {"Cu": "2.50 to 2.60", "species Cl": [2.43], "species Mo": [3.08]}, "height_over_the_clean_face's_outermost_heavy_atom_ang": 0.1, "binding_energy_eV": {"r²SCAN": 932.69, "RPBE": 932.68, "PBEsol": 932.68}, "shifts": [{"from": "the substrate's own line", "eV": {"r²SCAN": -0.11, "RPBE": -0.13, "PBEsol": -0.13}, "initial-state_part_in_r²SCAN_eV": -0.2, "final-state_part_in_r²SCAN_eV": 0.09}], "in_r²SCAN": {"bader_charge_without_and_with_the_hole_e": [0.09, 0.59], "correction_for_the_hole's_images_already_included_eV": 0.0}}, {"line": "Cu 2p3/2", "atom": "Cu7", "which_is": "surface Cu bonded to 9 Cu, and to Cl of the species", "atoms_like_it_with_itself": 6, "bond_lengths_ang": {"Cu": "2.49 to 2.56", "species Cl": [2.41]}, "height_over_the_clean_face's_outermost_heavy_atom_ang": 0.0, "binding_energy_eV": {"r²SCAN": 932.63, "RPBE": 932.63, "PBEsol": 932.63}, "shifts": [{"from": "the substrate's own line", "eV": {"r²SCAN": -0.17, "RPBE": -0.18, "PBEsol": -0.18}, "initial-state_part_in_r²SCAN_eV": -0.35, "final-state_part_in_r²SCAN_eV": 0.18}], "in_r²SCAN": {"bader_charge_without_and_with_the_hole_e": [0.13, 0.63], "range_of_the_like_atoms'_initial-state_shifts_from_this_one_eV": [-0.13, 0.15], "correction_for_the_hole's_images_already_included_eV": 0.0}}, {"line": "Cu 2p3/2", "atom": "Cu8", "which_is": "surface Cu bonded to 9 Cu, and to Mo of the species", "atoms_like_it_with_itself": 1, "bond_lengths_ang": {"Cu": "2.42 to 2.60", "species Mo": [2.46]}, "height_over_the_clean_face's_outermost_heavy_atom_ang": -0.1, "binding_energy_eV": {"r²SCAN": 933.02, "RPBE": 933.01, "PBEsol": 933.0}, "shifts": [{"from": "the substrate's own line", "eV": {"r²SCAN": 0.22, "RPBE": 0.2, "PBEsol": 0.19}, "initial-state_part_in_r²SCAN_eV": 0.44, "final-state_part_in_r²SCAN_eV": -0.22}], "in_r²SCAN": {"bader_charge_without_and_with_the_hole_e": [-0.21, 0.28], "correction_for_the_hole's_images_already_included_eV": 0.0}}], "agreement_of_the_functionals": {"shifts_whose_sign_they_agree_on": 8, "shifts_whose_sign_they_disagree_on": 0, "their_mean_span": "0.19 eV, or 8% of the shifts' mean size"}, "clean_face's_top_atoms'_binding_energies_in_r²SCAN_eV": ["Cu bonded to 9 Cu, 0.0 Å deep: 932.48", "Cu bonded to 12 Cu, 2.0 Å deep: 932.77"], "structure": {"about": "In Å, with z along the outward normal. The atoms with lines are numbered, and the rest of the species and the slab's nearest atoms follow.", "cell_ang": [[10.07, 0.0, 0.0], [-5.035, 8.721, 0.0], [0.0, 0.0, 20.0]], "atoms": ["Mo1 0.00 0.00 0.00", "Cl2 3.04 -2.90 -0.44", "O3 1.38 -0.14 0.92", "Cl4 0.22 2.48 -0.13", "Cl5 -2.38 0.46 0.17", "Cu6 -2.13 0.11 -2.23", "Cu7 -0.84 2.26 -2.28", "Cu8 0.47 0.06 -2.41", "Cl -0.63 -2.33 0.11", "Cu 2.92 -4.31 -2.27", "Cu 4.25 -2.06 -2.25", "Cu -0.83 -2.10 -2.21", "Cu 1.68 -2.07 -2.24", "Cu 0.44 -1.40 -4.34", "Cu 1.69 0.83 -4.36", "Cu -0.84 0.82 -4.33", "Cu 2.94 0.12 -2.31", "Cu -2.08 3.00 -4.30", "Cu -3.39 2.27 -2.32", "Cu 0.43 2.98 -4.33", "Cu -4.63 0.10 -2.32", "Cu -3.35 -2.10 -2.33", "Cu -3.34 0.80 -4.34", "Cu -2.07 -1.35 -4.30", "Cu 1.70 2.27 -2.23", "Cu 0.45 4.47 -2.35", "Cu -4.64 4.42 -2.33", "Cu 2.94 -1.37 -4.32", "Cu 2.94 4.44 -2.33", "Cu -0.84 5.17 -4.33", "Cu -4.62 -1.37 -4.32"]}, "run_times": ["the ground state of a slab in VASP, in PBEsol and then RPBE and then r²SCAN (70 atoms): 4,530 s on 16 vCPUs (Intel Xeon).", "the ground state of a slab in VASP, in r²SCAN and then RPBE and then PBEsol (70 atoms): 5,171 s on 16 vCPUs (Intel Xeon).", "a ground state or a core hole in VASP, with no result as it ran out of memory, 8 runs: 944 to 1,347 s each on 16 vCPUs (AMD EPYC, Intel Xeon).", "a core hole of a slab in VASP, in PBEsol and then RPBE and then r²SCAN, 7 runs (70 atoms): 3,052 to 12,263 s each on 32 vCPUs (AMD EPYC, Intel Xeon).", "a core hole of a slab in VASP, in r²SCAN and then RPBE and then PBEsol, 4 runs (70 atoms): 5,034 to 9,789 s each on 16 vCPUs (AMD EPYC, Intel Xeon).", "a ground state or a core hole in VASP, with no result as it stopped with an error: 599 s on 32 vCPUs (AMD EPYC).", "a ground state or a core hole in VASP, with no result as it ran out of memory: 580 s on 32 vCPUs (AMD EPYC).", "a core hole of a slab in VASP, in PBEsol and then RPBE and then r²SCAN (70 atoms): 5,877 s on 60 vCPUs (Intel Xeon)."]}